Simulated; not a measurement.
{"formula": "PmTh2Pd", "space_group": "Cmcm", "property": "vacancy", "of": {"defect": "Th vacancy", "charge": 0}, "method": {"name": "r²SCAN supercell, relaxed in a fixed cell", "program": "our DFT code", "known_error": "In 25 pure metals the vacancy's energy was 0.3 eV from the measured one on average and up to 1.1 eV off; no alloy or metallic compound was checked, and of magnetic compounds only two oxides, whose O vacancies were 0.3 and 0.9 eV too high."}, "notes": ["It is in a supercell of 48 atoms that repeats every 11.2 Å.", "The 4f electrons of Pm are held in the core, so their moments are left out, and their number can't change beside a vacancy.", "The values leave out spin–orbit coupling.", "The remaining notes are on the crystal's structure and ground state.", "Pm is calculated as trivalent, with its 4f electrons held in the core, so their moment and levels are left out. Its PAW file is pslibrary's, regenerated with an added f projector that was set by agreement with VASP.", "The ground state's values with spin–orbit coupling are our DFT code's without it, plus the changes that VASP finds in r²SCAN, since our DFT code can't add it with our PAW files that hold 4f electrons in the core."], "caution": "Some of these results are doubtful; see the notes after them.", "structure": {"cell": {"a": 3.744, "b": 11.933, "c": 10.335}, "sites": [["Pm", "4c", 0, 0.0825, 0.25], ["Th", "8f", 0, 0.3645, 0.0504], ["Pd", "4c", 0, 0.7884, 0.25]], "relaxed_in": "r²SCAN", "starting_structure": "a calculated one from the Alexandria database"}, "values": {"formation_energy_with_its_atom_put_in_its_element_eV": 2.3, "the_same_with_no_atom_moved_eV": 2.38, "element_as": "fcc Th (space group Fm-3m)", "change_of_net_moment_without_4f_moments_muB": 0.0}, "ground_state": {"method": "r²SCAN", "program": "our DFT code", "energy_above_hull_meV_per_atom": 36, "magnetic_order_without_4f_moments": "none"}, "notes_on_the_results": {"notes": ["Relaxing moves the nearest atoms: 2 Pd by 0.11 Å inwards; 3 Th by 0.07 Å inwards on average.", "A learned potential (PET-OMat) gave DFT its first guess, and found no other low minimum by pushing the atoms around this vacancy.", "The crystal lies above a mixture that has elemental Th, so Th's chemical potential in it may be above the element's, which would raise the energy by as much."]}, "run_times": {"this_property": ["The learned potential PET-OMat, relaxations of a supercell with a vacancy (47 atoms, 1 defect position): 23 s on 16 vCPUs (AMD EPYC).", "Our DFT code, r²SCAN relaxation in a fixed cell, 2 runs (16 k-points, 5 steps): 51 s (48 atoms) and 3.1 min (47 atoms) on 16 vCPUs.", "Our DFT code, r²SCAN single point, 5 runs: from 9 s (8 atoms, 750 k-points) to 4.5 min (47 atoms, 16 k-points, spin-polarised) on 16 vCPUs, summing to 12 min.", "Our DFT code, r²SCAN single point (8 atoms, 96 k-points): 26 s on 4 vCPUs (Intel Xeon).", "Together these used 4.3 vCPU-hours.", "Its runs, timed or not, include those on the perfect crystal, but not any shared ones behind its element's energy."]}}